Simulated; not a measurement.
{"material": "amorphous SiO₂/largely crystalline HfO₂ with an oxide layer of 75% Zr and 25% Pm", "family": "dipole layers between amorphous silica and largely crystalline hafnia", "design": {"dopant": "Zr", "codopant": "Pm", "share": 25}, "added_cations_1e14_per_cm2": {"Pm": 1.81, "Zr": 5.44}, "method": "Learned potentials made this structure. NEP89 quenched the two films, and PET-MAD relaxed them, and then, with every mass set to 25 u, melted the middle of the stack at 5000 K, held it at 3200 K for 4.5 ps, cooled it to 1400 K in 9 ps and then to 100 K, and relaxed it. r²SCAN in our DFT code at 500 eV (PAW, Γ point, dipole correction) then relaxed it for up to 12 steps, towards 0.12 eV/Å. Atoms tagged 0 stayed where the potentials put them, and those tagged 2 moved as one body. The undoped stacks' and crystalline oxides' values were calculated beforehand in our DFT code, with the same PAW files. A threshold shift is the vacuum step of a blank, which is the same stack with a layer of HfO₂, less this stack's. The learned potential is poor for open 4f shells, so it melted La in place of Pm, and only the DFT relaxation tells the two apart. There Pm is trivalent, with its 4f electrons held in the core, so their levels are left out of the gap.", "check_against_measurements": "This method missed its check: for six elements, differences between mean shifts were 0.32 V off, where 0.25 was allowed and predicting no change gives 0.44. That supports a large change's direction, and not its size. The other quantities are unchecked. No measured shift was compared for Pm. No measured shift was compared for Zr.", "limits": "There is no silicon channel, gate metal or fixed charge, and the layer was put at the interface by hand. The potentials have no explicit long-range electrostatics. PET-MAD's energies favour large dipoles more than r²SCAN's do, so it probably exaggerates differences between layers. The slab's free faces can set its gap. The melt's height is fixed by an assumed volume for each oxide, which the added thickness mostly repeats.", "note": "This is one small glass. Its step scatters from glass to glass by 0.6 to 1.2 V, depending on the layer, so only the mean of many is a prediction. A state's shares are as our DFT code divides it among the atoms, and another division would give other shares.", "caution": "Some of these results are doubtful; see the notes after them.", "zero_of_the_shifts": "The blank only adds HfO₂ to HfO₂, which should shift nothing, yet its vacuum step lies 0.26 ± 0.05 V from that of the stack with no layer, for an unknown cause. So the zero of these shifts is unsure by about that much, and those from the blank were mostly more negative than the measured ones. This layer's mean shift is negative from the blank and positive from the stack with no layer, so the calculation doesn't show which way it moves a threshold.", "threshold_shift_of_all_cells_V": {"mean": -0.224, "standard_error": 0.069, "cells": 126, "mean_from_the_stack_with_no_layer": 0.037}, "r2SCAN": {"vacuum_step_hafnia_less_silica_eV": -2.125, "slab_gap_eV": 3.954, "highest_filled_state_shares": {"O": 0.95, "Si": 0.02, "Hf": 0.0, "Pm": 0.0, "Zr": 0.02}, "lowest_empty_state_shares": {"O": 0.42, "Si": 0.0, "Hf": 0.58, "Pm": 0.0, "Zr": 0.0}, "threshold_shift_V": 0.349, "largest_force_left_eV_per_angstrom": 0.52, "dopants": {"Pm": {"effective_coordination_number": 5.2, "oxygen_bond_angstrom": 2.374, "share_of_its_oxygens_on_Si": 0.4, "share_of_its_oxygens_on_Hf": 0.5}, "Zr": {"effective_coordination_number": 5.21, "oxygen_bond_angstrom": 2.076, "share_of_its_oxygens_on_Si": 0.46, "share_of_its_oxygens_on_Hf": 0.57}}, "Si_O_Si_bridges": 39, "oxygens_on_one_Si": 18, "O_O_bonds": 0}, "structure_from_the_learned_potentials": {"cell_angstrom": [10.5, 10.5, 30.0], "elements": "O O Si O Si Si Si O O O O Si O O O O O O O Si O Si O Si O Si Si O O Si O Si O O O O O Si O O Si O Si Si O O Si O O O O Si Si O O O Si O Si O O O O O O O O Si O Si Si O O O O O Hf O O Hf Hf Hf O O Hf O O O O O Hf O O Hf Hf Hf Hf O O O O O Hf O Hf O O O Hf O O O O O O O Hf Hf Hf Hf Hf O Hf Hf O O O O O O Hf O O Hf O O O Hf O O Hf O O O O O Pm Zr Zr O O Zr O O O O O O Zr O Zr Pm Zr O O O O", "tags": "10101110010010010110101010010010010000111011101000000100111001110110001011212111111121122221121212111121122121122222111111212111111121111221111111111111111111111111111", "positions_angstrom": [[6.463, 5.713, 12.534], [4.858, 1.587, 7.806], [5.058, 6.926, 9.691], [4.294, 5.002, 6.884], [1.361, 2.8, 13.344], [3.01, 0.892, 11.611], [4.238, 5.802, 14.959], [9.667, 4.363, 6.288], [8.791, 8.791, 8.432], [3.529, 1.326, 10.154], [9.619, 6.216, 7.952], [8.195, 3.984, 6.909], [4.443, 5.949, 10.821], [8.882, 0.385, 5.337], [7.023, 5.058, 6.553], [10.469, 4.009, 10.055], [2.601, 3.229, 6.072], [2.6, 9.83, 11.522], [8.088, 2.485, 10.676], [2.325, 1.642, 6.173], [7.57, 6.067, 15.798], [7.65, 1.052, 6.183], [5.332, 9.061, 12.788], [9.894, 7.629, 8.688], [6.277, 9.295, 15.981], [5.708, 5.776, 7.141], [1.197, 8.036, 6.412], [8.299, 3.102, 15.892], [0.794, 8.129, 8.009], [0.125, 5.529, 6.858], [5.968, 8.079, 10.431], [8.999, 10.402, 8.437], [2.305, 1.253, 7.776], [2.737, 8.596, 14.447], [0.942, 1.291, 5.43], [7.701, 0.554, 7.735], [5.988, 5.991, 8.728], [3.509, 1.893, 8.683], [6.755, 0.052, 10.938], [8.992, 5.802, 13.539], [4.89, 5.319, 12.248], [0.524, 9.231, 5.56], [6.442, 9.079, 11.626], [8.943, 9.666, 13.22], [1.728, 1.743, 12.135], [8.339, 3.732, 8.506], [9.1, 6.159, 15.204], [3.242, 3.494, 8.692], [4.696, 9.592, 7.249], [5.389, 7.23, 6.479], [7.774, 2.646, 6.13], [4.857, 0.524, 6.548], [4.173, 8.086, 7.156], [8.514, 4.961, 11.143], [3.883, 7.493, 8.65], [3.593, 0.827, 5.564], [8.885, 3.749, 10.015], [4.984, 7.207, 15.488], [7.862, 4.953, 12.668], [1.544, 5.079, 7.518], [6.196, 0.616, 5.649], [10.406, 9.11, 12.994], [4.231, 1.078, 12.641], [10.103, 7.19, 10.226], [0.556, 6.672, 5.791], [9.234, 0.336, 9.957], [1.05, 4.239, 12.689], [10.387, 0.167, 5.917], [2.803, 8.039, 6.296], [2.924, 4.26, 7.287], [8.13, 0.916, 10.969], [10.269, 0.291, 7.527], [5.011, 2.748, 21.395], [8.453, 0.963, 21.868], [6.065, 4.504, 22.839], [7.848, 0.652, 17.782], [1.791, 6.251, 23.816], [5.031, 6.242, 21.19], [4.05, 6.117, 13.372], [4.237, 6.244, 19.114], [6.508, 7.525, 16.97], [4.138, 9.668, 19.226], [9.924, 9.788, 18.969], [8.45, 8.006, 21.874], [9.476, 1.002, 23.594], [9.863, 2.81, 19.059], [2.514, 9.667, 21.956], [6.064, 1.004, 22.847], [8.262, 2.752, 23.941], [3.12, 8.002, 23.778], [6.953, 6.257, 22.221], [0.786, 9.495, 16.396], [0.535, 4.456, 20.539], [1.791, 9.748, 23.82], [4.053, 7.98, 22.032], [6.954, 2.753, 22.222], [1.441, 2.744, 19.902], [8.26, 6.246, 23.936], [8.296, 4.409, 17.978], [7.622, 6.295, 20.228], [0.329, 1.123, 20.49], [7.606, 2.73, 20.268], [9.478, 4.502, 23.581], [2.327, 6.379, 18.407], [8.539, 1.976, 14.279], [3.116, 1.0, 23.767], [0.039, 2.744, 22.878], [4.621, 0.362, 17.836], [6.954, 9.754, 22.224], [8.432, 4.532, 21.884], [2.552, 6.276, 21.983], [8.259, 9.748, 23.947], [0.038, 6.25, 22.88], [0.038, 9.748, 22.889], [6.063, 8.004, 22.848], [0.751, 4.497, 24.654], [4.042, 4.448, 21.938], [4.002, 1.084, 21.937], [4.67, 9.135, 14.608], [1.347, 6.288, 20.164], [6.138, 0.837, 16.649], [10.003, 6.289, 19.174], [9.476, 8.002, 23.59], [8.917, 4.591, 19.864], [3.118, 4.504, 23.766], [2.258, 9.613, 18.503], [5.664, 2.673, 17.206], [2.997, 0.915, 20.136], [7.839, 8.74, 12.462], [1.614, 2.833, 17.917], [1.229, 9.877, 20.189], [4.961, 9.769, 21.218], [0.75, 1.002, 24.663], [8.696, 1.017, 19.74], [9.651, 7.653, 15.441], [6.468, 1.595, 14.704], [3.264, 4.653, 20.034], [1.79, 2.749, 23.814], [0.749, 7.997, 24.661], [8.732, 0.684, 12.481], [8.896, 8.004, 19.785], [3.282, 7.869, 20.158], [0.432, 8.07, 20.62], [2.542, 2.783, 21.915], [5.178, 8.084, 18.44], [1.676, 6.783, 11.902], [2.196, 0.888, 16.616], [6.68, 4.212, 16.706], [9.422, 9.815, 16.753], [4.238, 0.485, 15.309], [7.593, 9.752, 20.261], [9.99, 3.289, 17.06], [10.495, 2.334, 14.107], [10.201, 1.325, 16.636], [2.84, 5.692, 15.68], [5.662, 5.692, 17.782], [2.6, 2.644, 14.45], [8.714, 10.284, 14.73], [1.756, 8.521, 12.676], [7.79, 3.453, 13.194], [0.23, 5.552, 11.384], [1.357, 7.157, 16.377], [4.64, 2.431, 13.995], [4.709, 3.738, 12.44], [8.211, 8.196, 17.812], [10.187, 5.163, 15.951], [5.184, 4.462, 15.127]]}, "structure_after_r2SCAN": {"cell_angstrom": [10.5, 10.5, 30.0], "elements": "O O Si O Si Si Si O O O O Si O O O O O O O Si O Si O Si O Si Si O O Si O Si O O O O O Si O O Si O Si Si O O Si O O O O Si Si O O O Si O Si O O O O O O O O Si O Si Si O O O O O Hf O O Hf Hf Hf O O Hf O O O O O Hf O O Hf Hf Hf Hf O O O O O Hf O Hf O O O Hf O O O O O O O Hf Hf Hf Hf Hf O Hf Hf O O O O O O Hf O O Hf O O O Hf O O Hf O O O O O Pm Zr Zr O O Zr O O O O O O Zr O Zr Pm Zr O O O O", "tags": "10101110010010010110101010010010010000111011101000000100111001110110001011212111111121122221121212111121122121122222111111212111111121111221111111111111111111111111111", "positions_angstrom": [[5.99, 5.685, 12.51], [4.858, 1.587, 7.806], [4.973, 6.836, 9.67], [4.294, 5.002, 6.884], [0.925, 2.897, 13.23], [2.774, 1.038, 11.611], [3.662, 6.279, 14.645], [9.667, 4.363, 6.288], [8.791, 8.791, 8.432], [3.505, 1.452, 10.23], [9.619, 6.216, 7.952], [8.195, 3.984, 6.909], [4.2, 5.787, 10.624], [8.882, 0.385, 5.337], [7.023, 5.058, 6.553], [10.183, 4.078, 10.31], [2.601, 3.229, 6.072], [2.219, 10.034, 11.345], [7.754, 2.528, 10.58], [2.325, 1.642, 6.173], [6.938, 6.41, 15.652], [7.65, 1.052, 6.183], [5.036, 9.242, 12.636], [9.894, 7.629, 8.688], [5.615, 9.725, 15.87], [5.708, 5.776, 7.141], [1.197, 8.036, 6.412], [7.61, 3.572, 15.636], [0.794, 8.129, 8.009], [0.125, 5.529, 6.858], [5.813, 7.956, 10.481], [8.999, 10.402, 8.437], [2.305, 1.253, 7.776], [2.245, 9.14, 14.309], [0.942, 1.291, 5.43], [7.701, 0.554, 7.735], [5.988, 5.991, 8.728], [3.509, 1.893, 8.683], [6.532, 0.0, 10.717], [8.477, 5.919, 13.459], [4.437, 5.306, 12.145], [0.524, 9.231, 5.56], [6.183, 9.108, 11.538], [8.48, 9.832, 13.199], [1.534, 2.023, 11.993], [8.339, 3.732, 8.506], [8.483, 6.416, 15.085], [3.242, 3.494, 8.692], [4.696, 9.592, 7.249], [5.389, 7.23, 6.479], [7.774, 2.646, 6.13], [4.857, 0.524, 6.548], [4.173, 8.086, 7.156], [8.088, 5.07, 11.064], [3.883, 7.493, 8.65], [3.593, 0.827, 5.564], [8.632, 3.804, 10.066], [4.445, 7.672, 15.099], [7.408, 4.98, 12.573], [1.544, 5.079, 7.518], [6.196, 0.616, 5.649], [10.018, 9.511, 13.056], [3.726, 0.998, 12.962], [10.058, 7.271, 10.251], [0.556, 6.672, 5.791], [9.072, 0.396, 9.974], [0.623, 4.401, 12.82], [10.387, 0.167, 5.917], [2.803, 8.039, 6.296], [2.924, 4.26, 7.287], [7.838, 0.96, 10.861], [10.269, 0.291, 7.527], [4.182, 3.122, 21.21], [7.611, 1.321, 21.711], [5.233, 4.863, 22.663], [7.254, 1.036, 17.651], [0.958, 6.61, 23.639], [4.219, 6.614, 20.981], [3.543, 6.325, 13.027], [3.434, 6.645, 18.872], [5.738, 7.894, 16.733], [3.442, 10.069, 19.043], [9.198, 10.123, 18.799], [7.631, 8.349, 21.701], [8.644, 1.361, 23.417], [9.102, 3.122, 18.929], [1.698, 10.013, 21.782], [5.232, 1.363, 22.67], [7.43, 3.111, 23.764], [2.288, 8.361, 23.601], [6.121, 6.616, 22.044], [0.03, 9.818, 16.268], [-0.242, 4.785, 20.348], [0.959, 10.107, 23.643], [3.207, 8.34, 21.848], [6.122, 3.112, 22.045], [0.649, 3.023, 19.732], [7.428, 6.605, 23.76], [7.515, 4.688, 17.842], [6.827, 6.643, 20.061], [-0.462, 1.413, 20.366], [6.82, 3.072, 20.106], [8.645, 4.862, 23.404], [1.515, 6.811, 18.134], [8.102, 2.078, 14.31], [2.284, 1.359, 23.59], [-0.793, 3.103, 22.701], [4.393, 0.961, 18.23], [6.122, 10.113, 22.048], [7.6, 4.881, 21.714], [1.73, 6.636, 21.801], [7.427, 10.107, 23.77], [-0.794, 6.609, 22.704], [-0.794, 10.107, 22.712], [5.231, 8.363, 22.671], [-0.081, 4.856, 24.477], [3.205, 4.826, 21.748], [3.177, 1.449, 21.773], [4.147, 9.815, 14.314], [0.57, 6.624, 19.932], [5.494, 1.163, 16.642], [9.2, 6.619, 19.026], [8.644, 8.361, 23.413], [8.145, 4.931, 19.727], [2.286, 4.863, 23.589], [1.62, 10.143, 18.216], [4.852, 3.063, 16.568], [2.155, 1.293, 20.005], [7.549, 8.77, 12.415], [0.81, 2.999, 17.734], [0.508, 10.211, 19.919], [4.151, 10.119, 21.056], [-0.082, 1.361, 24.486], [7.95, 1.361, 19.626], [9.049, 7.908, 15.248], [5.952, 1.676, 14.593], [2.432, 5.078, 19.818], [0.957, 3.108, 23.637], [-0.083, 8.356, 24.484], [8.214, 0.805, 12.449], [8.123, 8.335, 19.638], [2.463, 8.246, 19.95], [-0.326, 8.418, 20.414], [1.723, 3.162, 21.741], [4.341, 8.458, 18.152], [1.008, 6.952, 12.463], [1.298, 1.242, 16.246], [5.986, 4.633, 16.469], [8.669, 10.062, 16.661], [3.583, 0.88, 15.572], [6.829, 10.087, 20.098], [9.205, 3.647, 16.927], [10.072, 2.265, 13.842], [9.315, 1.739, 16.214], [2.274, 6.194, 15.388], [4.899, 6.066, 17.567], [2.048, 2.786, 14.447], [8.082, 10.409, 14.673], [1.27, 8.83, 12.572], [7.448, 3.48, 13.048], [-0.242, 5.695, 11.587], [0.732, 7.542, 16.074], [4.147, 2.714, 14.218], [4.157, 3.755, 12.474], [7.45, 8.525, 17.643], [9.569, 5.49, 15.919], [4.571, 4.922, 14.91]]}, "notes_on_the_results": {"known_limit": "Where our DFT code holds a lanthanide's 4f shell in the core, it uses pslibrary's PAW files with an added f projector. That projector was set by agreement with VASP, so a repeat in VASP isn't wholly independent. "}, "run_times": ["melt and quench of 2 cells with the learned potential PET-MAD, 64 runs (167 atoms): 2,367 to 5,759 s each on 4 vCPUs (AMD EPYC, Intel Xeon).", "r²SCAN relaxation in our DFT code, 127 runs (167 atoms): 127 to 958 s each on 16 vCPUs (AMD EPYC, Intel Xeon).", "HSE06 single point in our DFT code, 4 runs (167 atoms): 510 to 1,216 s each on 16 vCPUs (AMD EPYC, Intel Xeon)."]}